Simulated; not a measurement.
{"formula": "ZrSnSe4", "space_group": "Pmn2_1", "property": "optical response and colour of a metal", "method": {"name": "r²SCAN+rVV10", "program": "dft", "known_error": "In our tests on 21 metals, its reflectance near 633 nm missed the measured one by 4 percentage points in the median, but by 19 to 28 in copper, TiN and AuAl₂, and in an earlier test by 38 in VN."}, "notes": ["The spectrum is that of independent particles, without local fields or spin–orbit coupling. The free electrons' damping isn't calculated, but taken as 0.1 eV. The transitions between bands are smeared by 0.1 eV, and their lifetimes, which would smooth peaks and dips, are left out.", "A reflectance is a flat surface's at normal incidence, and the colour is that of its mirror reflection in daylight. They and ε are means over polarisations. The film is free-standing and has that mean ε, and the sunlight is AM1.5G. The sphere is far smaller than the wavelength, and a value for a range is a mean over photon energy. The dip is the lowest clear local minimum from 390 to 750 nm, and its place is only rough.", "Local fields would change ε most for light polarised perpendicular to its layers."], "caution": "Some of these results are doubtful; see the notes after them.", "structure": {"cell": {"a": 3.797, "b": 6.685, "c": 12.459}, "sites": [["Zr", "2a", 0, 0.081, 0], ["Sn", "2a", 0, 0.4225, 0.5038], ["Se", "2a", 0, 0.0819, 0.3758], ["Se", "2a", 0, 0.4177, 0.8761], ["Se", "2a", 0, 0.7443, 0.1283], ["Se", "2a", 0, 0.7622, 0.6282]], "relaxed_in": "r²SCAN+rVV10", "starting_structure": "a calculated one from the Open Quantum Materials Database"}, "values": {"unscreened_plasma_energy_of_free_electrons_eV": null, "polarisation_of_plasmon_and_onset": "none, as they are those of the mean ε", "lowest_plasmon_eV": null, "interband_onset_eV": null, "reflectance_percent": {"450 nm": 32, "550 nm": 31, "633 nm": 33, "650 nm": 34}, "permittivity_at_633_nm": {"ε1": 7.2, "ε2": 7.8}, "dip_in_reflectance": {"wavelength_nm": 500, "reflectance_percent": 28}, "interband_ε2": {"0.5 eV": 1.2, "0.75 eV": 1.7, "1 eV": 4.0, "1.25 eV": 4.3, "1.5 eV": 8.1, "2 eV": 7.5, "3 eV": 7.3, "5 eV": 12}, "colour_CIELAB": {"L*": 62, "a*": 4, "b*": -1, "C*": 4}, "sunlight_absorbed_by_an_opaque_piece_percent": 67, "daylight_through_a_10_nm_film_percent": 50, "width_of_hyperbolic_range_eV": 0.0, "absorption_of_a_small_sphere_in_water_um2_per_um3": {"400 to 700 nm": 10, "700 to 1350 nm": 2.8}, "mean_interband_ε2_from_800_to_2500_nm": 3.8}, "ground_state": {"method": "r²SCAN+rVV10", "program": "dft", "energy_above_hull_meV_per_atom": 65, "magnetic_order": "none"}, "notes_on_the_results": {"notes": ["In this method it is a semimetal, whose few free carriers depend on how the Fermi level is smeared. Their plasma energy comes out about 1.0 eV (1.0 along a, 1.1 along b and 0.9 along c), which is too rough to count as a value, and the plasmon gets none either.", "Up to 8 eV, the mean ε₂ of the transitions between bands has local peaks of 11 at 1.7 eV, 7.3 at 3.0 eV and 14 at 5.3 eV. It is already over 1 at 0.3 eV, the lowest energy that is looked at, so no onset is given.", "At 633 nm, by axis, ε is 7.0 + 11i along a, 6.3 + 9.0i along b and 8.3 + 3.4i along c. Depending on the polarisation, it reflects 38% along a, 34% along b and 26% along c, a contrast of 12 points.", "Between 0.5 and 5 eV, a small sphere of it in water absorbs with its most prominent peak at 3.39 eV, where its cross-section for each volume is 20 μm² per μm³ and ε is 3.4 + 5.8i for the polarisation that absorbs most. By 5 eV that cross-section has risen further, to 24. The sphere's plasmon needs ε₁ near −3.5 and a small ε₂.", "From 5.08 eV to 6.05 eV, ε₁ is negative for one polarisation and positive for another. But to count as hyperbolic it has to be larger in size than ε₂ in both, and no such range is 0.05 eV wide. Within that stretch it comes nearest at 5.72 eV, where ε is −1.9 + 8.2i along a, −2.9 + 15i along b and 3.8 + 15i along c.", "The remaining notes are on the crystal's structure and ground state.", "The crystal's relaxation moved far from the starting structure.", "The ground state's bands, in r²SCAN+rVV10, touch or overlap only slightly, and that functional can close a real gap."]}, "run_times": {"this_property": ["r²SCAN+rVV10 single point with independent-particle optics (12 atoms, 210 k-points, 105-point k-mesh for the optics, 189 bands, k·p interpolation between the k-points): 68 s on 16 vCPUs (AMD EPYC)."]}}